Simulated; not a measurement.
{"formula": "Ca4SnBi2", "space_group": "C2/m", "property": "plasma frequency and Fermi velocity", "method": {"name": "r²SCAN+rVV10", "program": "The DFT code and BoltzTraP2 26.3.1", "known_error": "In our tests on 28 metals, its plasma frequencies missed the measured ones by 13% in the median and were mostly too high, most of all in the magnets Fe and FeSn, at 1.7 and 2.6 times the measured."}, "notes": ["The remaining notes are on the crystal's structure and ground state.", "The ground state's two gaps alone don't show whether spin–orbit coupling has inverted the bands."], "caution": "Some of these results are doubtful; see the notes after them.", "values": {"plasma_frequency_eV": null, "rms_fermi_velocity_1e5_m_per_s": null, "resistivity_times_mean_free_path_1e-16_ohm_m2": null}, "structure": {"cell": {"a": 12.202, "b": 4.898, "c": 9.015, "beta": 121.57}, "sites": [["Ca", "4i", 0.0823, 0, 0.3862], ["Ca", "4i", 0.3266, 0, 0.9413], ["Sn", "2a", 0, 0, 0], ["Bi", "4i", 0.3308, 0, 0.3206]], "relaxed_in": "r²SCAN+rVV10", "starting_structure": "a calculated one from the Alexandria database"}, "ground_state": {"method": "r²SCAN+rVV10", "program": "dft", "energy_above_hull_meV_per_atom": 117, "magnetic_order": "none"}, "notes_on_the_results": {"notes": ["BoltzTraP2 interpolated the bands from 14744 irreducible k-points. The sums over the Fermi surface are at 300 K, without spin–orbit coupling. The plasma frequency is Drude's, unscreened. All electrons are taken to have one mean free path λ, which isn't calculated. Correlations that make electrons heavier are left out. The figures below failed a check, so they are only a guide, and aren't given as values.", "The plasma frequency is 0.81 eV at 15° from the normal to the bc plane, 0.10 along b and 0.08 at 15° from c, with a root mean square of 0.47. The root-mean-square velocity is 4.34 × 10⁵ m/s. On their own k-mesh, these sums have 0.015 states per eV and atom at the Fermi level.", "The resistivity times λ is 396 × 10⁻¹⁶ Ω m² at 15° from the normal to the bc plane, 11000 along b and 16000 at 15° from c, with a harmonic mean of 1100. A product of over 999 isn't given as a value, since it is only rough, and the k-mesh's noise can make it far too low.", "With under 0.02 states per eV and atom at the Fermi level the sums are unsure, since the k-meshes may miss or misjudge such small pockets of carriers. The valence and conduction bands overlap by next to nothing, if at all, so the number of carriers depends strongly on the temperature.", "A plasma frequency under 0.2 eV may be mostly the k-mesh's noise.", "The remaining notes are on the crystal's structure and ground state.", "The ground state's bands, in r²SCAN+rVV10, touch or overlap only slightly, and that functional can close a real gap."]}, "run_times": {"this_property": ["r²SCAN+rVV10 single point with band energies, 16 runs (7 atoms, 200 k-points): from 10 s (bands at 104 k-points) to 79 s (bands at 2,560 k-points) on 16 vCPUs, summing to 10 min.", "BoltzTraP2, band interpolation and Boltzmann transport, 4 runs (7 atoms, 3 bands): from 2 s (104 irreducible k-points) to 14 s (1,876 irreducible k-points) on 4 vCPUs (Intel Xeon), summing to 24 s.", "BoltzTraP2, band interpolation and Boltzmann transport, 2 runs (7 atoms, 3 bands): 56 s (5,121 irreducible k-points) and 14 min (14,744 irreducible k-points) on 32 vCPUs (Intel Xeon).", "Together these used 11 vCPU-hours."]}}